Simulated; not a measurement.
{"formula": "C24H18N10O10", "space_group": "P-1", "property": "band gap", "method": {"name": "HSE06, without phonons or spin–orbit coupling, but for the values that name the coupling", "program": "dft", "known_error": ""}, "notes": ["Coordinates of k are in the reciprocal axes of the conventional cell."], "structure": {"cell": {"a": 6.463, "b": 7.709, "c": 12.743, "alpha": 103.37, "beta": 98.48, "gamma": 97.39}, "sites": [["C", "2i", -0.0033, 0.0015, 0.2988], ["C", "2i", 0.0141, 0.5528, 0.744], ["C", "2i", 0.0605, 0.0507, 0.8141], ["C", "2i", 0.0523, 0.8455, 0.119], ["C", "2i", 0.0917, 0.4912, 0.3639], ["C", "2i", 0.1761, 0.9438, 0.3433], ["C", "2i", 0.2335, 0.7923, 0.1664], ["C", "2i", 0.263, 0.3243, 0.1923], ["C", "2i", 0.2968, 0.8418, 0.2802], ["C", "2i", 0.2956, 0.4508, 0.3844], ["C", "2i", 0.3611, 0.6776, 0.0989], ["C", "2i", 0.3822, 0.3636, 0.297], ["H", "2i", -0.0026, 0.8104, 0.0312], ["H", "2i", 0.02, 0.5596, 0.4299], ["H", "2i", 0.0955, 0.9189, 0.6508], ["H", "2i", 0.1715, 0.5196, 0.7633], ["H", "2i", 0.1359, 0.6259, 0.9559], ["H", "2i", 0.3257, 0.2563, 0.1225], ["H", "2i", 0.3532, 0.5142, 0.9468], ["H", "2i", 0.4382, 0.8015, 0.3177], ["H", "2i", 0.4628, 0.6741, 0.6887], ["O", "2i", 0.1936, 0.1328, 0.5144], ["O", "2i", 0.2758, 0.0177, 0.9662], ["O", "2i", 0.3217, 0.8841, 0.5046], ["O", "2i", 0.3548, 0.911, 0.8072], ["O", "2i", 0.4631, 0.345, 0.8572], ["N", "2i", 0.0685, 0.3656, 0.1711], ["N", "2i", 0.2357, 0.9907, 0.4628], ["N", "2i", 0.2449, 0.9896, 0.8664], ["N", "2i", 0.2747, 0.6001, 0.9943], ["N", "2i", 0.4018, 0.4978, 0.4949]], "relaxed_in": "r²SCAN+rVV10", "starting_structure": "a measured one from the Crystallography Open Database"}, "values": {"band_gap_eV": 3.18, "gap_type": "indirect, but nearly direct", "valence_top_at": "zone-boundary point k = (0.5, 0, −0.5)", "conduction_bottom_at": "zone-boundary point k = (0, 0.5, −0.5)", "least_direct_gap_eV": 3.2, "least_direct_gap_at": "zone-boundary point k = (0, 0.5, −0.5)", "band_gap_with_spin_orbit_eV": 3.18}, "ground_state": {"method": "r²SCAN+rVV10", "program": "dft", "energy_above_hull_meV_per_atom": 435, "band_gap_eV": 1.93, "magnetic_order": "none"}, "notes_on_the_results": {"notes": ["Spin–orbit coupling doesn't change the gap in r²SCAN on this structure, and so is taken not to change HSE06's.", "The remaining notes are on the crystal's structure and ground state.", "Its volume ends 8% smaller than in the measured structure from which it began. The calculation leaves out thermal and zero-point expansion."]}, "run_times": {"this_property": ["HSE06 single point with band energies (62 atoms, 18 k-points, bands at 6 k-points): 1.8 min on 32 vCPUs (Intel Xeon).", "r²SCAN single point, 2 runs (62 atoms): 23 s (24 k-points) and 33 s (80 k-points) on 16 vCPUs (Intel Xeon).", "r²SCAN single point with band energies, 3 runs (62 atoms, 24 k-points): from 22 s to 38 s (both of those: bands at 30 k-points) on 16 vCPUs (Intel Xeon), summing to 97 s.", "r²SCAN+SOC single point with band energies (62 atoms, 24 k-points, with a search for the band edges over many further k-points): 54 s on 16 vCPUs (Intel Xeon).", "Together these used 1.9 vCPU-hours.", "Of these, the runs added for a study of the band edges with spin–orbit coupling (methods run: r²SCAN, r²SCAN+SOC) used 55 vCPU-minutes.", "A calculation may also rest on runs that weren't added for it."]}}